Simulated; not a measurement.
{"title": "The resistivity that dilute B adds to NbSi2", "method": "Plane-wave PAW DFT in our DFT code, at 570 eV with a Fermi–Dirac smearing of 0.1 eV. In a small cell of 72 sites, r²SCAN relaxed each defect from one or more shaken starts with no symmetry, and the lowest end was searched for lower electronic and magnetic states in each functional but LAK, which is run without spin, and only where r²SCAN finds no moment. A moment that gains under 0.01 eV is dropped. That form, and up to two within 0.2 eV of it, were then relaxed with their symmetry held in a large cell of 243 sites at the crystal's own lattice, which chose between them. The resistivity is that of a lone defect in the infinite metal, to all orders in the large cell's self-consistent potential (on 3×3×3 k-points), and is averaged over its equivalent sites and orientations. One at.% is one defect for each 100 of the crystal's atoms. At the Nb site, a separate search in that small cell began with the guest in holes beside the empty site, or in the place of an unlike neighbour that had moved onto it. A few of its lowest new ends were further starts, and were ranked in the large cell too. One is taken if it's lower by about 0.02 eV or more. At the Nb site, a lower form of another sort, with the guest well off that site or a host atom off its own, is given separately, as a pair. Its gain is from the final runs, while the energies of the next lowest ends are the relaxations', so the two can differ. PBEsol, RPBE and LAK take the same structure, scaled to their own volume of the crystal. It's the cold, dilute limit, with no phonons, clusters or Kondo effect, and with no spin–orbit coupling unless that is named.", "our tests": "In our r²SCAN tests on about ten symmetric defects in six good metals, a denser mesh or a smearing of 0.04 eV changed the resistivity by at most 2%, and a cell of half the size by at most 4% (or 5% for one very weak scatterer). On 28 impurities' places, about twice as many fresh starts of the same kinds found nothing lower by more than about 0.01 eV, but other kinds of start often did. The functionals' spread is no bound on the error. Every guest between the sites also had a separate search, which began with it in a host atom's place. That found a lower form for about one in twelve, all in compounds, and their records give that form or tell of it. About half of all the guests between the sites also had a wider search in VASP, which led to a form lower than ours for about 4% of them, so some of the rest probably have one too. Where H, B, C, N, O, F, P, S, Cl or Ar stands for a host atom, it was also searched from farther off that site. That found a lower form or pair at about one site in five, as their records say. Other guests had that search only in a few roomy hosts. About 600 of the searched sites also had a wider search in VASP, which led to a still lower form or pair at about 4% of them, so some of the rest probably have one too.", "lab check": "This method passed its lab check on elemental metals. The main method differed from the measured residual resistivities of 67 solutes and vacancies, in 12 elemental metals, by 30% on average, where our limit for passing is 35%. The 6 vacancies were off by a factor of 1.6 on average (5 too high), and the 12 solutes in cobalt by a factor of 1.6 on average (11 too low). The worst was a magnetic solute, too low by a factor of 4.9 in r²SCAN, but within a quarter in three other functionals. The main method differed from 6 less certain values, among them Ru's only two, by a factor of 2.3 on average. We found no measurement for Rh, Ir or a compound.", "host": {"formula": "NbSi2", "structure": "C40", "space group": "P6_222 (180)", "a, b and c in r²SCAN, Å": [4.793, 4.793, 6.585]}, "defects": [{"defect": "B between the sites", "the added resistivity in the dilute limit, in µΩ·cm per at.%, as a mean over directions": {"r²SCAN": 29.3, "PBEsol": 30.2, "RPBE": 29.5, "LAK": 29.8}, "the methods' range, as % of their mean": 3, "that resistivity along each axis, in r²SCAN": {"a": 35.6, "c": 16.8}, "that resistivity from the small cell, in r²SCAN": {"relaxed": 30.8}, "the relaxed defect, in r²SCAN": {"nearest atoms' distances from it, Å (and those of their sites in the perfect crystal)": ["4 Si at 2.02 (1.71)"], "largest move of a host atom, Å": 0.33, "swelling of the crystal at a fixed number of sites, Å³, from the stress": 5.3, "Bader charge, e": -2.31, "host atoms' median Bader charges, e": {"Nb": 0.9, "Si": -0.45}}, "search": {"starts": 7, "of which ended in this form": 3, "next lowest ends, in r²SCAN": [{"eV higher, in the small cell": 0.88, "nearest atoms": {"Si": 4}, "shortest distance, Å": 2.04}]}}, {"defect": "B off the middle of the Nb site", "the added resistivity in the dilute limit, in µΩ·cm per at.%, as a mean over directions": {"r²SCAN": 63.9, "PBEsol": 61.7, "RPBE": 62.6, "LAK": 64.9}, "the methods' range, as % of their mean": 5, "that resistivity along each axis, in r²SCAN": {"a": 77.9, "c": 36.1}, "that resistivity from the small cell, in r²SCAN": {"relaxed": 61.9, "with the host's atoms left on their sites": 59.7}, "the relaxed defect, in r²SCAN": {"nearest atoms' distances from it, Å (and those of their sites in the perfect crystal)": ["1 Si at 1.98 (1.62)", "2 Si at 2.34 (2.40)", "2 Si at 2.40 (2.59)"], "largest move of a host atom, Å": 0.36, "distance from the site's middle, Å": 1.22, "swelling of the crystal at a fixed number of sites, Å³, from the stress": -3.4, "Bader charge, e": -1.06, "host atoms' median Bader charges, e": {"Nb": 0.9, "Si": -0.45}}, "search": {"starts": 7, "of which ended in this form": 4, "next lowest ends, in r²SCAN": [{"eV higher, in the small cell": 0.59, "nearest atoms": {"Si": 4}, "shortest distance, Å": 2.02}, {"eV higher, in the small cell": 0.61, "nearest atoms": {"Si": 4, "Nb": 1}, "shortest distance, Å": 1.99}, {"eV higher, in the small cell": 0.91, "nearest atoms": {"Si": 4}, "shortest distance, Å": 1.98}]}, "doubts": ["Some of these results are doubtful; see the notes after them."], "notes_on_the_results": {"doubts": ["In r²SCAN it's only metastable, since the same atoms are 1.18 eV lower as a pair: B in a hole 2.7 Å from a vacancy on the Nb site."]}}, {"defect": "B on the Si site", "the added resistivity in the dilute limit, in µΩ·cm per at.%, as a mean over directions": {"r²SCAN": 5.1, "PBEsol": 4.79, "RPBE": 4.94, "LAK": 5.17}, "the methods' range, as % of their mean": 8, "that resistivity along each axis, in r²SCAN": {"a": 6.22, "c": 2.85}, "that resistivity from the small cell, in r²SCAN": {"relaxed": 5.08, "with the host's atoms left on their sites": 5.83}, "the relaxed defect, in r²SCAN": {"nearest atoms' distances from it, Å (and those of their sites in the perfect crystal)": ["2 Si at 2.43 (2.56)", "1 Si at 2.50 (2.62)", "2 Nb at 2.56 (2.62)", "2 Nb at 2.71 (2.73)", "1 Nb at 2.81 (2.85)", "2 Si at 2.82 (2.85)"], "largest move of a host atom, Å": 0.13, "swelling of the crystal at a fixed number of sites, Å³, from the stress": -5.8, "Bader charge, e": -0.76, "host atoms' median Bader charges, e": {"Nb": 0.9, "Si": -0.45}}, "search": {"starts": 7, "of which ended in this form": 6, "next lowest ends, in r²SCAN": [{"eV higher, in the small cell": 3.06, "nearest atoms": {"Si": 3, "Nb": 2}, "shortest distance, Å": 2.01}]}}], "lower pairs": [{"defect": "B in a hole 2.7 Å from a vacancy on the Nb site", "the added resistivity in the dilute limit, in µΩ·cm per at.%, as a mean over directions": {"r²SCAN": 80.6, "PBEsol": 78.6, "RPBE": 78.7, "LAK": 80.8}, "the methods' range, as % of their mean": 3, "its energy less that of B off the middle of the Nb site, which has the same atoms, eV": {"r²SCAN": -1.18, "PBEsol": -0.82, "RPBE": -0.97}, "that resistivity along each axis, in r²SCAN": {"a": 98.4, "c": 44.8}, "that resistivity from the small cell, in r²SCAN": {"relaxed": 79.1, "with the host's atoms left on their sites": 86.0}, "the relaxed defect, in r²SCAN": {"nearest atoms' distances from it, Å (and those of their sites in the perfect crystal)": ["1 Si at 1.99 (1.66)", "1 Si at 2.00 (1.70)", "1 Si at 2.01 (1.76)", "1 Si at 2.02 (1.74)"], "largest move of a host atom, Å": 0.38, "distance from the site's middle, Å": 2.68, "swelling of the crystal at a fixed number of sites, Å³, from the stress": 1.9, "Bader charge, e": -2.36, "host atoms' median Bader charges, e": {"Nb": 0.9, "Si": -0.45}}, "search": {"starts": 8, "of which ended in this form": 1, "next lowest ends, in r²SCAN": [{"eV higher, in the large cell": 1.17, "nearest atoms": {"Si": 5}, "shortest distance, Å": 1.98}]}}], "where it sits": {"about": "Each place's energy over the lowest one's, in eV, with any host atom that it replaces returned to the crystal. Vibrations are left out, and this doesn't say how much dissolves. The energies depend on the host's chemical potentials, and are given at the two outer bounds, where one of its own point defects costs nothing. A compound that forms a second phase first can stop an eV or more short of either. A functional is left out if those defects lack it, or if in it they would form by themselves. A place that is lowest at both bounds is lowest at any composition, and otherwise these don't settle it.", "at the bound that is rich in Nb": {"between the sites": {"r²SCAN": 0.45, "PBEsol": 0.6, "RPBE": 0.57}, "off the middle of the Nb site": {"r²SCAN": 5.76, "PBEsol": 5.67, "RPBE": 5.37}, "on the Si site": {"r²SCAN": 0.0, "PBEsol": 0.0, "RPBE": 0.0}, "in a hole 2.7 Å from a vacancy on the Nb site": {"r²SCAN": 4.58, "PBEsol": 4.85, "RPBE": 4.4}}, "at the bound that is rich in Si": {"between the sites": {"r²SCAN": 0.42, "PBEsol": 0.12, "RPBE": 0.37}, "off the middle of the Nb site": {"r²SCAN": 1.18, "PBEsol": 0.82, "RPBE": 0.97}, "on the Si site": {"r²SCAN": 2.24, "PBEsol": 1.7, "RPBE": 1.89}, "in a hole 2.7 Å from a vacancy on the Nb site": {"r²SCAN": 0.0, "PBEsol": 0.0, "RPBE": 0.0}}, "halfway between those": {"between the sites": {"r²SCAN": 0.0, "PBEsol": 0.0, "RPBE": 0.0}, "off the middle of the Nb site": {"r²SCAN": 3.04, "PBEsol": 2.88, "RPBE": 2.7}, "on the Si site": {"r²SCAN": 0.68, "PBEsol": 0.49, "RPBE": 0.48}, "in a hole 2.7 Å from a vacancy on the Nb site": {"r²SCAN": 1.85, "PBEsol": 2.06, "RPBE": 1.73}}}, "series": ["The resistivity of B between the sites in conductors for wiring", "The resistivity of foreign atoms between the sites of NbSi2", "The resistivity of B in place of an atom in conductors for wiring", "The resistivity of foreign atoms on the Nb site of NbSi2", "The resistivity of foreign atoms on the Si site of NbSi2", "The resistivity of B paired with a vacancy or a displaced atom in conductors for wiring"], "structures, in r²SCAN": {"crystal": {"primitive vectors, Å": [[4.7934, 0.0, 0.0], [-2.3967, 4.1512, 0.0], [0.0, 0.0, 6.585]], "atoms, Å": ["Nb -1.1984 2.0756 1.0975", "Nb 1.1984 2.0756 5.4875", "Nb 2.3967 0 3.2925", "Si 2.3967 2.8337 3.2925", "Si -1.2557 3.4925 5.4875", "Si 1.2557 3.4925 1.0975", "Si 0 1.3176 3.2925", "Si 3.6524 0.6588 5.4875", "Si 1.141 0.6588 1.0975"], "supercell, in primitive vectors": [[3, 0, 0], [0, 3, 0], [0, 0, 3]]}, "B between the sites": {"place in the crystal, Å": [0.0, 0.0, 0.0], "nearest atoms, from there": ["B 0 0 0", "Si 1.275 0.893 1.282", "Si 1.275 -0.893 -1.282", "Si -1.275 0.893 -1.282", "Si -1.275 -0.893 1.282", "Nb -1.17 2.055 1.097", "Nb 1.17 2.055 -1.097", "Nb 1.17 -2.055 1.097", "Nb -1.17 -2.055 -1.097", "Si -0.028 1.331 3.338", "Si 0.028 1.331 -3.338", "Si 0.028 -1.331 3.338", "Si -0.028 -1.331 -3.338", "Si 3.656 0.659 -1.101", "Si 3.656 -0.659 1.101", "Si -3.656 0.659 1.101", "Si -3.656 -0.659 -1.101", "Si 1.263 3.523 1.094", "Si -1.263 3.523 -1.094", "Si -1.263 -3.523 1.094", "Si 1.263 -3.523 -1.094", "Nb 2.406 -0.017 3.325", "Nb 2.406 0.017 -3.325", "Nb -2.406 0.017 3.325", "Nb -2.406 -0.017 -3.325"]}, "B off the middle of the Nb site": {"place in the crystal, Å": [-1.198, 2.076, 1.097], "nearest atoms, from there": ["B -1.054 -0.608 0", "Si -1.051 0.66 2.033", "Si 0.046 -1.24 -2.033", "Si 1.177 -0.632 2.158", "Si 0.042 1.336 -2.158", "Si -2.293 1.38 0.001", "Si 0.049 -2.676 -0.001", "Si 2.334 -1.362 -0.019", "Si -0.013 2.702 0.019", "Si 2.447 1.413 0", "Nb -1.232 -2.02 2.121", "Nb -2.365 -0.057 -2.121", "Si -2.765 -1.596 0", "Nb 2.412 0.011 -2.224", "Nb 1.216 2.083 2.224", "Si -2.326 2.693 -2.193", "Si 1.169 -3.361 2.193", "Si -1.184 3.404 2.201", "Si 2.356 -2.727 -2.201", "Si 3.593 0.769 2.194", "Si 2.462 2.727 -2.194", "Si -3.652 -0.744 2.21", "Si -2.47 -2.79 -2.21", "Si 0.061 -1.408 4.363", "Si -1.189 0.757 -4.363", "Si -0.056 1.419 4.393", "Si 1.201 -0.758 -4.393"]}, "B on the Si site": {"place in the crystal, Å": [2.397, 2.834, 3.292], "nearest atoms, from there": ["B 0 0.018 0", "Si -1.082 0.621 -2.09", "Si 1.082 0.621 2.09", "Si 0 2.517 0", "Nb -1.18 -0.743 2.136", "Nb 1.18 -0.743 -2.136", "Nb -2.387 1.297 0.013", "Nb 2.387 1.297 -0.013", "Nb 0 -2.794 0", "Si -2.375 -1.495 -0.019", "Si 2.375 -1.495 0.019", "Si -1.143 1.978 2.196", "Si 1.143 1.978 -2.196", "Si 1.258 -2.174 2.192", "Si -1.258 -2.174 -2.192", "Nb -1.195 3.389 -2.184", "Nb 1.195 3.389 2.184", "Nb -3.596 -0.76 -2.194", "Nb 3.596 -0.76 2.194", "Si -1.253 -3.489 2.187", "Si 1.253 -3.489 -2.187", "Si -3.653 0.657 2.195", "Si 3.653 0.657 -2.195", "Si -1.143 0.65 4.374", "Si 1.143 0.65 -4.374", "Nb -1.198 -0.753 -4.374", "Nb 1.198 -0.753 4.374"]}, "B in a hole 2.7 Å from a vacancy on the Nb site": {"place of the site that lost its atom, Å": [-1.198, 2.076, 1.097], "nearest atoms, from there": ["Si 1.128 -0.665 2.124", "Si -1.064 0.604 2.188", "Si 0.015 -1.349 -2.12", "Si 0.108 1.118 -2.263", "Si -2.377 1.097 0.204", "Si 2.274 -1.397 -0.016", "Si 0.076 -2.67 0.033", "B -1.246 2.085 -1.12", "Si 2.438 1.389 0.006", "Si -2.454 -1.456 -0.006", "Si 0.058 2.895 0.175", "Nb -2.366 0.017 -2.207", "Nb 1.222 2.064 2.246", "Nb 2.424 -0.007 -2.22", "Nb -1.208 -2.097 2.232", "Si 2.356 -2.737 -2.201", "Si 1.195 -3.408 2.207", "Si -1.216 3.409 2.233", "Si 2.453 2.719 -2.189", "Si -2.451 -2.725 -2.2", "Si 3.595 0.756 2.193", "Si -3.6 -0.783 2.214", "Si -2.489 2.983 -2.389", "Si 0.079 -1.42 4.39", "Si 1.199 -0.784 -4.394", "Si -0.064 1.418 4.408", "Si -1.2 0.76 -4.41", "Nb -0.022 4.132 -2.197", "Nb -2.367 4.128 0.006"]}}, "run_times": ["r²SCAN relaxation of the perfect crystal in our DFT code (9 atoms): 15 s on 8 vCPUs (AMD EPYC).", "r²SCAN relaxations from several starts, without symmetry, in our DFT code, 4 runs (72 to 73 atoms): 454 to 1,837 s each on 16 vCPUs (AMD EPYC, Intel Xeon, Intel Xeon 6975P-C).", "r²SCAN search for lower electronic states in our DFT code, 4 runs (72 to 73 atoms): 452 to 955 s each on 16 vCPUs (Intel Xeon).", "PBEsol stresses of the perfect crystal, for its volume, in our DFT code (9 atoms): 25 s on 8 vCPUs (AMD EPYC).", "PBEsol search for lower electronic states in our DFT code, 4 runs (72 to 73 atoms): 149 to 890 s each on 16 vCPUs (AMD EPYC, Intel Xeon).", "RPBE stresses of the perfect crystal, for its volume, in our DFT code (9 atoms): 24 s on 8 vCPUs (AMD EPYC).", "RPBE search for lower electronic states in our DFT code, 4 runs (72 to 73 atoms): 124 to 253 s each on 16 vCPUs (AMD EPYC, Intel Xeon, Intel Xeon 6975P-C).", "r²SCAN relaxation in our DFT code, 2 runs (243 to 244 atoms): 286 to 672 s each on 16 vCPUs (AMD EPYC).", "r²SCAN residual resistivity in our DFT code, 11 runs (72 to 244 atoms): 117 to 1,772 s each on 16 vCPUs (AMD EPYC, Intel Xeon, Intel Xeon 6975P-C).", "PBEsol residual resistivity in our DFT code, 4 runs (243 to 244 atoms): 498 to 1,431 s each on 16 vCPUs (Intel Xeon, Intel Xeon 6975P-C).", "RPBE residual resistivity in our DFT code, 4 runs (243 to 244 atoms): 475 to 1,405 s each on 16 vCPUs (AMD EPYC, AMD EPYC 9755, Intel Xeon, Intel Xeon Platinum 8488C).", "LAK stresses of the perfect crystal, for its volume, in our DFT code (9 atoms): 34 s on 8 vCPUs (AMD EPYC).", "LAK residual resistivity in our DFT code, 3 runs (243 to 244 atoms): 437 to 1,113 s each on 16 vCPUs (AMD EPYC, AMD EPYC 9755, AMD EPYC 9R45).", "r²SCAN single point on the perfect supercell in our DFT code, 2 runs (72 to 243 atoms): 20 to 67 s each on 16 vCPUs (AMD EPYC).", "PBEsol single point on the perfect supercell in our DFT code (243 atoms): 39 s on 16 vCPUs (AMD EPYC).", "RPBE single point on the perfect supercell in our DFT code (243 atoms): 44 s on 16 vCPUs (AMD EPYC).", "r²SCAN stresses of the perfect crystal, for its volume, in our DFT code (9 atoms): 30 s on 8 vCPUs (AMD EPYC).", "r²SCAN relaxation in our DFT code, in which at least one calculation stopped for want of memory, 2 runs: 321 to 1,014 s each on 16 vCPUs (Intel Xeon).", "r²SCAN relaxation in our DFT code, 2 runs (243 atoms): 25 to 29 s each on one H100.", "LAK residual resistivity in our DFT code, in which at least one calculation stopped for want of memory: 114 s on 16 vCPUs (AMD EPYC).", "LAK residual resistivity in our DFT code (243 atoms): 40 s on one H100."]}